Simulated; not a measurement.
{"formula": "C4H12AgCsN2O8S4", "space_group": "C2/c", "property": "relaxed structure and formation energy", "method": {"name": "r²SCAN+rVV10", "program": "dft", "known_error": "On molecular and organic crystals with hydrogen in our tests, none with a Hubbard U, it put 14 formation energies 0.1 eV per atom below their measured enthalpies, and made volumes 5% too small, on average. Its competing phases and elements may have used any of our builds. Put on one zero, their energies agreed within 0.13 meV per atom in nine of ten, but about one magnetic run in fifty ended in another state."}, "notes": ["The hull is built from a list of measured and predicted phases of these elements, in the same method. Most of those were relaxed by a learned potential and then loosely by DFT, which in a few left the potential's cell as it was.", "In our tests the cohesive energies of 22 transition metals missed by 0.4 eV per atom on average, and a compound carries its elements' errors in proportion.", "The formation energy leaves out zero-point energy, which matters with so much hydrogen.", "An organic compound can lie far above the hull and still keep, since its bonds change only over high barriers.", "The groups are judged by their atoms' distances, and leave out bonds to metals.", "A label such as C1 counts that element's sites, in the structure's order.", "Our list of phases has no other structure of this formula, so none was compared.", "r²SCAN+rVV10 puts Cu's and Ag's filled d levels too high, so such a compound's gap is typically 0.6 to 1.1 eV too narrow, and can close."], "values": {"formation_energy_eV_per_atom": -0.622, "energy_above_hull_meV_per_atom": 248, "cohesive_energy_eV_per_atom": 3.98, "band_gap_eV": 4.71, "gap_is_direct": false, "least_direct_gap_eV": 4.79, "density_g_per_cm3": 2.64, "volume_Å3_per_atom": 11.49, "magnetic_order": "none", "covalent_groups_of_non_metals_per_formula_unit": {"C2H6NO4S2": 2}, "dimensions_of_bonding": 2, "is_polar": false, "nearest_neighbours_Å": {"C–H": 1.09, "O–S": 1.45, "N–S": 1.61, "Ag–N": 2.12, "Cs–O": 3.02}, "neighbours": {"Cs": "8 O at 3.02 to 3.36 Å", "Ag": "2 N at 2.12 Å (180° apart) and 2 O at 2.98 Å [AgN₂O₂, flat, with angles of 54, 126 and 180°; 2 more O at 3.10 Å]", "C1 and C2": "3 H at 1.09 Å and 1 S at 1.76 Å", "O1": "1 S at 1.45 Å and 2 Cs at 3.14 and 3.20 Å", "O2": "1 S at 1.45 Å and 1 Cs at 3.36 Å", "O3": "1 S at 1.45 Å, 1 Ag at 2.98 Å and 1 Cs at 3.02 Å", "O4": "1 S at 1.45 Å", "N": "2 S at 1.61 and 1.63 Å (123° apart) and 1 Ag at 2.12 Å", "H1, H2, H3, H4, H5 and H6": "1 C at 1.09 Å", "S1 and S2": "2 O at 1.45 Å (116 to 117° apart), 1 N at 1.61 to 1.63 Å and 1 C at 1.76 Å"}, "shortest_distances_of_other_pairs_Å": {"Ag–S": 3.19}, "lowest_mixture_of_other_formulas": [{"formula": "(NH4)2SO4", "space_group": "Pna2_1", "share_of_atoms": 0.469, "formation_energy_eV_per_atom": -0.92, "structure_is_from": "the Materials Project"}, {"formula": "H2O", "space_group": "R-3", "share_of_atoms": 0.188, "formation_energy_eV_per_atom": -1.067, "structure_is_from": "the Materials Project"}, {"formula": "C", "share_of_atoms": 0.125}, {"formula": "Cs2SO4", "space_group": "Pnma", "share_of_atoms": 0.109, "formation_energy_eV_per_atom": -2.108, "structure_is_from": "the Materials Project"}, {"formula": "AgS2", "space_group": "Pa-3", "share_of_atoms": 0.094, "formation_energy_eV_per_atom": -0.093, "structure_is_by_analogy": true}, {"formula": "S", "share_of_atoms": 0.016}], "energy_above_that_mixture_meV_per_atom": 248}, "measured": ["Measured at an unlisted temperature: a = 19.466 Å, b = 5.434 Å, c = 16.235 Å and β = 117.25° (Latorre et al., Zeitschrift für anorganische und allgemeine Chemie 629, 1943, 2003; COD 1541699). The relaxed volume is 3.7% smaller. In the measured cell, the relaxed fractional coordinates put every atom but H within 0.12 Å of its measured place, and every H within 0.25 Å. A measured place of H is often rough, above all where it was found with X-rays, which hardly see H and put it too near the atom that it is bonded to.", "Measured: volume 11.93 Å³/atom (diffraction)."], "structure": {"cell": {"a": 19.081, "b": 5.397, "c": 16.144, "beta": 117.83}, "sites": [["Cs", "4e", 0, 0.1505, 0.25], ["Ag", "4a", 0, 0, 0], ["C", "8f", 0.1647, 0.42, 1.0009], ["C", "8f", 0.1783, 0.2385, 0.7579], ["O", "8f", 0.0284, 0.3428, 0.6669], ["O", "8f", 0.1229, 0.3454, 0.1679], ["O", "8f", 0.1284, 0.121, 0.4506], ["O", "8f", 0.2363, 0.206, 0.6097], ["N", "8f", 0.0908, 0.2671, 0.5671], ["H", "8f", 0.1066, 0.3673, 0.9454], ["H", "8f", 0.1646, 0.0412, 0.7515], ["H", "8f", 0.182, 0.2992, 0.0612], ["H", "8f", 0.1802, 0.3173, 0.821], ["H", "8f", 0.2092, 0.4213, 0.9765], ["H", "8f", 0.2342, 0.2705, 0.7569], ["S", "8f", 0.1015, 0.3947, 0.6628], ["S", "8f", 0.1597, 0.2735, 0.5342]], "relaxed_in": "r²SCAN+rVV10", "before_relaxation": {"source": "a measured one from the Crystallography Open Database", "space_group": "C2/c", "cell": {"a": 19.466, "b": 5.434, "c": 16.235, "beta": 117.25}, "sites": [["Cs", "4e", 0, 0.1623, 0.25], ["Ag", "4a", 0, 0, 0], ["C", "8f", 0.1598, 0.4228, 0.9982], ["C", "8f", 0.18, 0.2307, 0.7557], ["O", "8f", 0.0333, 0.3291, 0.6709], ["O", "8f", 0.1232, 0.3586, 0.168], ["O", "8f", 0.1242, 0.1223, 0.4478], ["O", "8f", 0.2316, 0.2049, 0.6025], ["N", "8f", 0.0912, 0.2588, 0.5678], ["H", "8f", 0.1081, 0.3705, 0.9524], ["H", "8f", 0.1686, 0.0544, 0.7527], ["H", "8f", 0.1779, 0.3162, 0.0528], ["H", "8f", 0.1862, 0.2974, 0.8148], ["H", "8f", 0.1955, 0.4111, 0.971], ["H", "8f", 0.2279, 0.2556, 0.7508], ["S", "8f", 0.1034, 0.3834, 0.6636], ["S", "8f", 0.1561, 0.2712, 0.5309]]}}, "notes_on_the_results": {"notes": ["DFT reaches this structure both by itself and after a learned potential has taken the relaxation's first steps. No distortion of lower symmetry was looked for, except any that an order of spins or orbitals brings, so the crystal may be unstable against one.", "Through its 2 O and 2 N, Ag shares edges with 2 S, and corners with 2 S. Through its 2 O and 1 N, S1 shares corners with 1 Ag and 1 S (S–N–S 123°). Through its 2 O and 1 N, S2 shares an edge with 1 Ag, and a corner with 1 S (S–N–S 123°). That count leaves out Cs and C.", "The strongest bonds, judged by their lengths, form layers, and the shortest contact between those is H–H at 2.31 Å. Between atoms other than H it is C–O at 3.22 Å.", "The formation energy is relative to bcc Cs, fcc Ag, graphite, O₂ molecules, N₂ molecules, H₂ molecules and orthorhombic S₈.", "The relaxed crystal is itself among the listed phases, one from the Materials Project, and the Materials Project or the COD lists a sample in its space group.", "No moments survive from a start with parallel spins.", "The band gap is indirect, from the zone-boundary point k = (0.5, 0.5, 0) to Γ. The least direct gap lies at Γ. Here k is in the reciprocal axes of the conventional cell."]}, "run_times": {"relaxation_and_ground_state": ["The learned potential PET-MAD, first guess at the structure, which DFT may not use (64 atoms): 41 s on 4 vCPUs (AMD EPYC).", "r²SCAN+rVV10 single point, 2 runs (64 atoms, 24 k-points, spin-polarised): 22 to 23 s each on 16 vCPUs (AMD EPYC).", "r²SCAN+rVV10 relaxation, 5 runs (64 atoms): from 17 s (10 k-points, 5 steps) to 52 s (24 k-points, 13 steps) on 16 vCPUs, summing to 2.6 min.", "r²SCAN+rVV10 single point with band energies, 2 runs (64 atoms, 24 k-points): 20 s (bands at 34 k-points) and 41 s (bands at 62 k-points) on 16 vCPUs.", "Together these used 72 vCPU-minutes."]}}